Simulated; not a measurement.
{"formula": "C15H15NO3", "space_group": "P2_1", "property": "band gap", "method": {"name": "HSE06, without phonons or spin–orbit coupling, but for the values that name the coupling", "program": "dft", "known_error": "In our tests on crystals of molecules or rare-gas atoms, HSE06's gap was 2 to 4.6 eV narrower than our G₀W₀'s and 3.8 narrower than one measured band gap, though 0.3 above one edge of absorption."}, "notes": ["HSE06's band edges were sought on its k-mesh, at points where the ground state's bands lie at or near their edges, and where its own levels pointed to a narrower gap. So a place that symmetry doesn't fix is usually taken from those bands, and is only rough.", "Coordinates of k are in the reciprocal axes of the conventional cell."], "values": {"band_gap_eV": 5.12, "gap_type": "indirect, but nearly direct", "valence_top_at": "Γ", "conduction_bottom_at": "near k = (0, 0.31, 0.46)", "least_direct_gap_eV": 5.14, "least_direct_gap_at": "Γ", "band_gap_with_spin_orbit_eV": 5.12}, "structure": {"cell": {"a": 8.108, "b": 5.946, "c": 12.734, "beta": 98.41}, "sites": [["C", "2a", 0.042, 0, 0.2039], ["C", "2a", 0.0294, 0.6996, 0.838], ["C", "2a", 0.0732, 0.3702, 0.1327], ["C", "2a", 0.1147, 0.0149, 0.6028], ["C", "2a", 0.1584, 0.0482, 0.4922], ["C", "2a", 0.2139, 0.9691, 0.216], ["C", "2a", 0.2162, 0.7254, 0.8509], ["C", "2a", 0.2446, 0.3394, 0.1444], ["C", "2a", 0.2466, 0.874, 0.6648], ["C", "2a", 0.2906, 0.6606, 0.609], ["C", "2a", 0.3151, 0.1384, 0.1855], ["C", "2a", 0.2961, 0.8307, 0.9568], ["C", "2a", 0.3377, 0.0771, 0.8257], ["C", "2a", 0.3474, 0.0123, 0.5032], ["C", "2a", 0.3915, 0.8663, 0.601], ["H", "2a", 0.019, 0.5275, 0.1007], ["H", "2a", 0.0368, 0.3676, 0.7723], ["H", "2a", 0.0904, 0.9228, 0.4395], ["H", "2a", 0.1186, 0.2133, 0.4611], ["H", "2a", 0.2046, 0.6066, 0.5403], ["H", "2a", 0.21, 0.8431, 0.0146], ["H", "2a", 0.2681, 0.8119, 0.2476], ["H", "2a", 0.2715, 0.5611, 0.8399], ["H", "2a", 0.3237, 0.4719, 0.1209], ["H", "2a", 0.3428, 0.5276, 0.6619], ["H", "2a", 0.3857, 0.9378, 0.4322], ["H", "2a", 0.4091, 0.7424, 0.9912], ["H", "2a", 0.4114, 0.1733, 0.517], ["H", "2a", 0.4482, 0.1105, 0.192], ["H", "2a", 0.4836, 0.3718, 0.3551], ["O", "2a", -0.0043, 0.0949, 0.6375], ["O", "2a", 0.3436, 0.0574, 0.9318], ["O", "2a", 0.386, 0.244, 0.7841], ["N", "2a", 0.2732, 0.887, 0.7768]], "relaxed_in": "r²SCAN+rVV10", "starting_structure": "a measured one from the Crystallography Open Database"}, "ground_state": {"method": "r²SCAN+rVV10", "program": "dft", "energy_above_hull_meV_per_atom": 204, "band_gap_eV": 3.95, "magnetic_order": "none"}, "notes_on_the_results": {"notes": ["Spin–orbit coupling doesn't change the gap in r²SCAN on this structure, and so is taken not to change HSE06's.", "The remaining notes are on the crystal's structure and ground state.", "Its volume ends 5% smaller than in the measured structure from which it began. The calculation leaves out thermal and zero-point expansion."]}, "run_times": {"this_property": ["HSE06 single point with band energies (68 atoms, 12 k-points, bands at 9 k-points): 1.7 min on 16 vCPUs (Intel Xeon).", "r²SCAN single point, 2 runs (68 atoms): 18 s (18 k-points) and 19 s (72 k-points) on 16 vCPUs.", "r²SCAN single point with band energies, 3 runs (68 atoms, 18 k-points): from 20 s (bands at 56 k-points) to 77 s (bands at 89 k-points) on 16 vCPUs, summing to 2.0 min.", "r²SCAN+SOC single point with band energies (68 atoms, 18 k-points, with a search for the band edges over many further k-points): 5.3 min on 16 vCPUs (Intel Xeon).", "Together these used 2.6 vCPU-hours.", "Of these, the runs added for a study of the band edges with spin–orbit coupling (methods run: r²SCAN, r²SCAN+SOC) used 2.1 vCPU-hours.", "A calculation may also rest on runs that weren't added for it."]}}